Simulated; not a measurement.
{"step": "MoO2Cl2* → MoO2Cl* + Cl*", "covered_by": "Al*, 16 in the cell, or 14.3 a nm²", "face": "Mo(110)", "about": "Part of a network of reactions for the thermal atomic layer deposition of Mo on itself. The slab was cut from the crystal at rev-vdW-DF2's lattice (a = 3.149 Å), and is 6.7 Å thick, with its lowest 50% of atoms held. In rev-vdW-DF2's tests of this slab with Cl, CO and an adatom, a finer k-mesh than the energies' moved an energy of adsorption by up to 0.03 eV (1.5%), a wider cell (where the site was the same) by 0.02 eV (0.8%), and more held layers by 0.02 eV (0.9%), where the percentages are of those energies' mean size. ", "method": "Plane-wave PAW DFT in our DFT code. rev-vdW-DF2 made the structures and vibrations, from starts that learned potentials proposed, and r²SCAN+rVV10, optB88-vdW and RPBE are single points on those structures. optB88-vdW is close kin to rev-vdW-DF2, so their agreement shows little. RPBE has no dispersion, so it binds large fragments too weakly, to the slab and to each other. A star marks what is adsorbed. Energies are electronic, with no zero-point energy unless they say so. PET-MAD ran with D3 dispersion. The slab is Mo64, with its lowest 32 atoms held, in a cell of 1.12 nm² by 25 Å, with a dipole correction. Its k-mesh is 2×2 shifted for structures and 3×3 for energies, which are extrapolated from a Gaussian smearing of 0.2 eV. Each energy had a search for lower electronic states. rev-vdW-DF2's also tested for a magnet, and the other methods have spin only where it found one. In a bond or a structure the slab's atoms are marked (s) and the layer's (l), and z is from the slab's highest atom under the layer alone. Atoms count as bonded within 1.22 times the sum of their covalent radii plus 0.1 Å, and hollows of different stacking aren't told apart. Wavenumbers are with the slab held still, so by the reduced mass the stretch of a bond to one of its atoms is too low, by up to about half where that atom is much the lighter. The layer is held still too, so the stretch of a heavy atom's bond to one of its light atoms can be several times too low. The layer serves as the surface. Its atoms stay near their places in the lowest arrangement found in which all touch the slab, and none of the slab's moves by over about 1.8 Å. Each energy is taken against that layer alone. Whatever the equation names is added to the whole layer. Whether such a layer would form, or last at a process's temperature, isn't tested here. Each reactant and product is at its lowest found, in a cell of its own with the whole layer.", "the_layer_alone_in_rev-vdW-DF2": {"copies_by_their_bonds": {"Al to 3 Mo": 16}, "contacts_of_bonding_length_between_copies": {"Al–Al": 48}}, "search": "The learned potential PET-MAD began 18 scans and 40 guesses with the bonds half made, and refined the lowest. DFT tried 3 of its lowest paths, and a lower one may exist. Moves between sites are taken to be faster than the step.", "known_errors": ["Against 15 barriers of small molecules on Ru, Rh, Ir and NiAl, derived from measurements (three are those of functionals that match molecular beams, one of them RPBE), the mean absolute error was 0.41 eV (46% of the mean size) in rev-vdW-DF2, 0.50 (55%) in r²SCAN+rVV10, 0.35 (39%) in optB88-vdW and 0.16 (18%) in RPBE. On average rev-vdW-DF2 put the 7 from the gas 0.56 eV (77%) too low, the 5 splittings on the surface 0.29 eV (31%) too low and the 3 recombinations 0.28 eV (22%) too high. In rev-vdW-DF2, 29 differences between them of over 0.2 eV (0.87 on average) were 58% off, and 86% had the right sign. So rev-vdW-DF2 missed our pass mark (0.2 eV and 25%, with differences under 50% off and 85% right in sign). RPBE met it. Trends between faces are barely tested. No measured case had a halogen, a precursor or a large ligand, or was on Mo or a silicide.", "In all 26 whole reactions that were checked against tabulated enthalpies (of metal halides, carbonyls and RuO₄), all four methods put the way from the gaseous precursor to the film too far uphill, by a mean 1.6 to 1.9 eV a molecule (47% to 57% of the mean size). Their spread doesn't show this error, and how it's shared among the steps is unknown.", "That check is of clean faces. Among spectators only two values were checked, water's binding among O on Ru and CO's barrier to burning among O on Rh (with 0.44 of a layer, against the measured 0.5), and the mean absolute error was 0.18 eV (20% of the mean size) in rev-vdW-DF2, 0.33 (37%) in r²SCAN+rVV10, 0.18 (21%) in optB88-vdW and 0.27 (30%) in RPBE. These are too few for a pass.", "A lower arrangement may exist. A fragment that is no step's reactant has seldom had such a start.", "Of 161 random states and tops on covered faces, a search twice as long from another seed found one lower by over 0.1 eV for 29 (18%), by 1.12 eV at most, and only a higher one for 25. It found one for 1 of the 2 that had none.", "In 14 random cases with no spin in the narrower cells, VASP's r²SCAN+rVV10 gave the saddles' heights over their two ends within 0.008 eV of this program's on average (1.0% of their mean size), and 0.04 eV at worst."], "outcome": "The top is a saddle that was converged on DFT's forces, with a negative curvature along its mode. DFT relaxations from its two sides gave the structures before and after it. Those could stop at 0.05 eV/Å, so either may be a shelf and no true minimum.", "top_above_the_reactants_eV": {"covered": {"rev-vdW-DF2": 0.23, "r²SCAN+rVV10": 0.77, "optB88-vdW": 0.24, "RPBE": 0.28, "range": "0.54 eV, 142% of their mean size (0.54 eV without RPBE)"}}, "top_above_the_free_molecule_eV": {"covered": {"rev-vdW-DF2": -3.33, "r²SCAN+rVV10": -3.91, "optB88-vdW": -3.54, "RPBE": -1.71, "range": "2.20 eV, 70% of their mean size (0.58 eV without RPBE)", "signs": "agree"}, "clean": {"rev-vdW-DF2": -4.68, "r²SCAN+rVV10": -5.19, "optB88-vdW": -4.69, "RPBE": -2.68}}, "rates": {"about": "By transition-state theory, at kT/h over the highest in free energy of the top and the two sides, with no tunnelling, diffusion or count of equivalent paths. Where two fragments meet, a constant is per site, and is to be multiplied by both coverages. The adsorbate's atoms vibrate harmonically on a rigid slab, with imaginary modes and those under 50 cm⁻¹ raised to that, which understates the entropy of what is loosely bound. They leave out the layer's own vibrations and the entropy of its arrangements. The products apart have no energy here, so no rise to them is counted.", "°C": [200, 300, 400], "forward": {"rev-vdW-DF2_zero_point_change_to_the_top_eV": -0.01, "rev-vdW-DF2_prefactor_over_the_top_at_300_°C_per_s": "7.3e+12", "log10_rate_constant_per_s": {"rev-vdW-DF2": [10.5, 10.9, 11.2], "r²SCAN+rVV10": [4.8, 6.2, 7.2], "optB88-vdW": [10.5, 10.9, 11.2], "RPBE": [10.0, 10.5, 10.9], "range": [5.7, 4.7, 4.0], "range_without_RPBE": [5.7, 4.7, 4.0]}}, "from_the_gas": {"about": "Of an ideal gas that is trapped at every collision, and then either leaves or takes this step, on 15 sites a nm².", "collisions_per_site_and_s_at_10_Pa": [5700.0, 5200.0, 4800.0], "log10_chance_per_collision": {"rev-vdW-DF2": [0.0, 0.0, 0.0], "r²SCAN+rVV10": [0.0, 0.0, 0.0], "optB88-vdW": [0.0, 0.0, 0.0], "RPBE": [0.0, 0.0, 0.0], "range": [0.0, 0.0, 0.0], "range_without_RPBE": [0.0, 0.0, 0.0]}}}, "in_rev-vdW-DF2": {"apart": {"MoO2Cl2*": "Mo to 4 Al; Cl to 1 Al (×2); O to 2 Al (×2)"}, "along_the_path": {"before": {"eV_against_the_top_on_the_structures_mesh": -0.2, "parting_Mo1–Cl2_Å": 2.49, "bonded": "Mo to 3 Al; Cl to 2 Al; O to 3 Al; O to 2 Al"}, "top": {"eV_against_the_top_on_the_structures_mesh": 0.0, "parting_Mo1–Cl2_Å": 2.72, "bonded": "Mo to 3 Al; Cl to 2 Al; O to 2 Al (×2)"}, "after": {"eV_against_the_top_on_the_structures_mesh": -0.35, "parting_Mo1–Cl2_Å": 4.8, "bonded": "Mo to 3 Al; Cl to 2 Al; O to 2 Al (×2)"}}, "at_the_top": {"bonds_to_the_slab_Å": {"Mo1–Al(l)": [2.5, 2.64, 2.69], "Cl2–Al(l)": [2.54, 2.82], "O4–Al(l)": [1.82, 1.85], "O5–Al(l)": [1.83, 1.88]}, "own_bonds_Å": {"Mo1–Cl2": 2.72, "Mo1–Cl3": 2.28, "Mo1–O4": 2.04, "Mo1–O5": 2.1}, "bader_charge_e": -3.89, "bader_charges_e": {"Mo1": 0.45, "Cl2": -0.73, "Cl3": -0.52, "O4": -1.53, "O5": -1.55}, "work_function_eV": {"the_layer_alone": 4.59, "with_it": 5.07}, "moment_of_the_cell_μB": 0.72, "wavenumbers_cm-1": "27i 55 71 77 118 132 174 191 287 330 390 398 439 484 574", "structure_Å": "Mo1 0.00 0.00 4.10; Cl2 -1.72 2.08 4.44; Cl3 -1.00 -1.14 5.80; O4 1.06 1.63 3.50; O5 1.84 -0.85 3.55; Al(l) 1.91 0.56 2.30; Al(l) -1.22 0.70 2.04; Al(l) -0.35 -1.84 2.24; Al(l) -1.92 3.35 2.26; Al(l) 0.81 3.05 2.33; Al(l) 2.46 -2.10 2.38"}}, "doubts": ["Some of these results are doubtful; see the notes after them."], "notes_on_the_results": {"doubts": ["On PET-MAD 32 of 112 starts of MoO2Cl2* broke up, so it may split as it lands. Its state is only the lowest that stayed whole.", "On PET-MAD 51 of 64 starts of MoO2Cl2* on the clean face broke up, so it may split as it lands. Its state is only the lowest that stayed whole."]}, "run_times": ["a search for a fragment's layers with the learned potential PET-MAD (82 atoms): 610 s on 16 vCPUs (AMD EPYC).", "anneals by molecular dynamics, and relaxations with a learned potential, and not DFT (80 atoms): 119 s on one shared H100.", "relaxations with a learned potential, and not DFT (80 atoms): 1 s on one shared H100.", "rev-vdW-DF2 relaxation of a slab in our DFT code, 3 runs (80 atoms): 33 to 126 s each on 16 vCPUs (AMD EPYC, Intel Xeon).", "rev-vdW-DF2 single point on a slab in our DFT code, with a search for lower electronic states, 4 runs (80 to 85 atoms): 21 to 327 s each on 16 vCPUs (AMD EPYC).", "a search for a fragment's poses with the learned potential PET-MAD (85 atoms): 878 s on 16 vCPUs (AMD EPYC).", "a search for a step's saddles with the learned potential PET-MAD (85 atoms): 555 s on 16 vCPUs (AMD EPYC).", "rev-vdW-DF2 search for a saddle and its ends in our DFT code, with the learned potential PET-MAD choosing the steps (85 atoms): 1,996 s on 16 vCPUs (AMD EPYC).", "r²SCAN+rVV10 single point on a slab in our DFT code, with a search for lower electronic states, 2 runs (80 to 85 atoms): 193 to 1,719 s each on 16 vCPUs (AMD EPYC, Intel Xeon).", "optB88-vdW single point on a slab in our DFT code, with a search for lower electronic states, 2 runs (80 to 85 atoms): 53 to 655 s each on 16 vCPUs (AMD EPYC, Intel Xeon).", "RPBE single point on a slab in our DFT code, with a search for lower electronic states, 2 runs (80 to 85 atoms): 50 to 349 s each on 16 vCPUs (AMD EPYC, Intel Xeon).", "rev-vdW-DF2 force constants of an adsorbate by finite differences in our DFT code (85 atoms): 848 s on 16 vCPUs (AMD EPYC)."]}